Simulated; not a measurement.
{"formula": "Ca3Ag2Sn", "space_group": "P4/mmm", "property": "plasma frequency and Fermi velocity", "method": {"name": "r²SCAN", "program": "The DFT code and BoltzTraP2 26.3.1", "known_error": "In our tests on 28 metals, its plasma frequencies missed the measured ones by 13% in the median and were mostly too high, most of all in the magnets Fe and FeSn, at 1.7 and 2.6 times the measured."}, "notes": ["BoltzTraP2 interpolated the bands from 140 irreducible k-points. The sums over the Fermi surface are at 300 K, without spin–orbit coupling. The plasma frequency is Drude's, unscreened. All electrons are taken to have one mean free path λ, which isn't calculated. Correlations that make electrons heavier are left out."], "caution": "The crystal's structure or ground state is in some doubt; see the notes after the results.", "structure": {"cell": {"a": 3.684, "c": 11.495}, "sites": [["Ca", "1a", 0, 0, 0], ["Ca", "2g", 0, 0, 0.3224], ["Ag", "2h", 0.5, 0.5, 0.1607], ["Sn", "1d", 0.5, 0.5, 0.5]], "relaxed_in": "r²SCAN", "starting_structure": "a calculated one from the Alexandria database"}, "values": {"plasma_frequency_eV": 5.4, "rms_fermi_velocity_1e5_m_per_s": 7.67, "resistivity_times_mean_free_path_1e-16_ohm_m2": 13.9, "lowest_plasma_frequency_eV": 3.83, "highest_plasma_frequency_eV": 6.03, "resistivity_times_mean_free_path_along_best_axis_1e-16_ohm_m2": 10.9, "resistivity_times_mean_free_path_along_worst_axis_1e-16_ohm_m2": 30.9}, "ground_state": {"method": "r²SCAN", "program": "dft", "energy_above_hull_meV_per_atom": 90, "magnetic_order": "none"}, "notes_on_the_results": {"notes": ["The plasma frequency is 6.03 eV in the ab plane and 3.83 along c, with a root mean square of 5.40. On their own k-mesh, these sums have 0.49 states per eV and atom at the Fermi level.", "The resistivity times λ is 10.9 × 10⁻¹⁶ Ω m² in the ab plane and 30.9 along c, with a harmonic mean of 13.9.", "The remaining notes are on the crystal's structure and ground state.", "Another structure of this formula, one from Alexandria in space group P-3m1, lies 51 meV per atom below the crystal."]}, "run_times": {"this_property": ["r²SCAN single point with band energies, 2 runs (6 atoms, 288 k-points): 20 s (bands at 60 k-points) and 48 s (bands at 140 k-points) on 4 vCPUs (Intel Xeon).", "r²SCAN single point with band energies (6 atoms, 288 k-points, bands at 320 k-points): 8 s on 16 vCPUs (AMD EPYC).", "BoltzTraP2, band interpolation and Boltzmann transport, 2 runs (6 atoms, 6 bands): 13 s (140 irreducible k-points) and 14 s (60 irreducible k-points) on 4 vCPUs (AMD EPYC).", "Together these used 8.5 vCPU-minutes."]}}